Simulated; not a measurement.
{"material": "amorphous SiO₂/largely crystalline HfO₂ with an oxide layer of 50% Sc and 50% Sr", "family": "dipole layers between amorphous silica and largely crystalline hafnia", "design": {"dopant": "Sr", "codopant": "Sc", "share": 50}, "added_cations_1e14_per_cm2": {"Sc": 3.63, "Sr": 3.63}, "method": "Learned potentials made this structure. NEP89 quenched the two films, and PET-MAD relaxed them, and then, with every mass set to 25 u, melted the middle of the stack at 5000 K, held it at 3200 K for 4.5 ps, cooled it to 1400 K in 9 ps and then to 100 K, and relaxed it. r²SCAN at 500 eV (PAW, Γ point, dipole correction) then relaxed it for up to 12 steps, towards 0.12 eV/Å. Atoms tagged 0 stayed where the potentials put them, and those tagged 2 moved as one body. The undoped stacks' and crystalline oxides' values were calculated beforehand in the DFT code, with the same PAW files. A threshold shift is the vacuum step of a blank, which is the same stack with a layer of HfO₂, less this stack's.", "check_against_measurements": "This method missed its check: for six elements, differences between mean shifts were 0.32 V off, where 0.25 was allowed and predicting no change gives 0.44. That supports a large change's direction, and not its size. The other quantities are unchecked. Measured with Sc alone, in other stacks: −0.05 V for a whole film of its oxide, with fixed charge taken out (Adachi et al., ECS Transactions 11(4), 157, 2007). Measured with Sr alone, in other stacks: the most negative of five caps of unknown dose (Kirsch et al., Applied Physics Letters, 2008), whose shifts were 0.25 to 0.6 V in size (Sivasubramani et al., VLSI Symposium 2007).", "limits": "There is no silicon channel, gate metal or fixed charge, and the layer was put at the interface by hand. The potentials have no explicit long-range electrostatics. PET-MAD's energies favour large dipoles more than r²SCAN's do, so it probably exaggerates differences between layers. The slab's free faces can set its gap. The melt's height is fixed by an assumed volume for each oxide, which the added thickness mostly repeats.", "note": "This is one small glass. Its step scatters from glass to glass by 0.6 to 1.2 V, depending on the layer, so only the mean of many is a prediction. A state's shares are as the DFT code divides it among the atoms, and another division would give other shares.", "zero_of_the_shifts": "The blank only adds HfO₂ to HfO₂, which should shift nothing, yet its vacuum step lies 0.26 ± 0.05 V from that of the stack with no layer, for an unknown cause. So the zero of these shifts is unsure by about that much, and those from the blank were mostly more negative than the measured ones.", "threshold_shift_of_all_cells_V": {"mean": -0.715, "standard_error": 0.079, "cells": 128, "mean_from_the_stack_with_no_layer": -0.45}, "r2SCAN": {"vacuum_step_hafnia_less_silica_eV": -2.213, "slab_gap_eV": 3.465, "highest_filled_state_shares": {"Si": 0.03, "O": 0.96, "Hf": 0.0, "Sr": 0.01, "Sc": 0.01}, "lowest_empty_state_shares": {"Si": 0.0, "O": 0.38, "Hf": 0.62, "Sr": 0.0, "Sc": 0.0}, "threshold_shift_V": 0.372, "largest_force_left_eV_per_angstrom": 0.063, "dopants": {"Sc": {"effective_coordination_number": 4.03, "oxygen_bond_angstrom": 2.004, "share_of_its_oxygens_on_Si": 0.53, "share_of_its_oxygens_on_Hf": 0.41}, "Sr": {"effective_coordination_number": 5.85, "oxygen_bond_angstrom": 2.579, "share_of_its_oxygens_on_Si": 0.5, "share_of_its_oxygens_on_Hf": 0.46}}, "Si_O_Si_bridges": 44, "oxygens_on_one_Si": 9, "O_O_bonds": 0}, "structure_from_the_learned_potentials": {"cell_angstrom": [10.5, 10.5, 29.0], "elements": "Si O O O O Si Si O O O Si O Si O O Si Si O Si Si O O O O O O O Si O O Si O O O O O O O Si O Si Si O O Si O Si O O O O Si O O O O Si O O O Si O O Si O O Si O O Si Si Si O O O O Hf O O Hf Hf O O O O O Hf O O O O O Hf O O O Hf O O O O O O Hf O O Hf Hf Hf O O O O O Hf O O Hf Hf Hf O O Hf O O Hf O O O O Hf Hf O O Hf O Hf O Hf Hf O Hf Hf O Sr Sc O O O Sr O Sr O Sc Sc O Sr O O Sc O O", "tags": "111110100100100011010101010011010011110010011010100100100001111001011011112111211211121112121122212211112122121221111112222221212122112222122222111111111111111111", "positions_angstrom": [[9.153, 6.698, 12.62], [9.575, 6.45, 11.05], [2.887, 8.533, 10.53], [8.588, 1.14, 10.952], [8.898, 2.871, 13.632], [1.683, 9.349, 5.935], [9.111, 7.034, 9.599], [3.358, 4.165, 8.531], [4.925, 0.256, 5.693], [8.146, 8.248, 10.07], [9.61, 0.079, 6.12], [5.833, 0.377, 8.16], [3.14, 1.825, 11.338], [0.012, 7.313, 8.812], [5.95, 8.423, 5.364], [5.747, 9.278, 8.43], [8.715, 2.443, 10.002], [1.833, 2.758, 11.428], [7.364, 8.308, 6.208], [5.36, 2.255, 13.487], [2.105, 6.207, 7.779], [8.212, 5.355, 12.964], [8.967, 1.576, 5.942], [8.74, 0.185, 13.571], [4.511, 8.769, 7.484], [5.254, 8.854, 9.886], [7.072, 8.589, 7.791], [4.584, 9.181, 5.89], [10.218, 3.044, 9.862], [2.832, 0.326, 11.796], [1.116, 0.447, 8.24], [4.264, 2.525, 12.268], [8.209, 4.13, 6.632], [3.106, 8.949, 5.212], [5.971, 7.2, 11.278], [5.04, 8.594, 13.899], [8.018, 3.602, 11.039], [2.342, 8.269, 14.151], [8.014, 2.541, 6.864], [8.266, 6.064, 8.532], [7.151, 8.335, 11.373], [0.682, 6.831, 7.407], [0.907, 7.991, 6.329], [0.722, 9.247, 12.024], [4.288, 7.66, 10.73], [1.533, 2.036, 8.226], [7.807, 0.579, 12.315], [8.243, 2.182, 8.436], [1.509, 5.041, 10.131], [2.145, 10.183, 7.247], [6.48, 2.259, 6.456], [1.89, 9.686, 11.039], [10.131, 0.107, 7.677], [10.202, 5.732, 6.751], [6.659, 1.664, 12.745], [7.892, 6.78, 6.038], [8.597, 5.654, 6.982], [3.987, 2.076, 7.266], [8.492, 9.428, 5.8], [5.623, 3.796, 13.924], [0.759, 3.8, 10.854], [3.81, 6.979, 12.241], [10.416, 4.279, 12.133], [5.31, 1.259, 6.897], [0.48, 10.253, 5.241], [3.668, 1.915, 9.814], [3.064, 2.584, 8.464], [1.233, 10.424, 9.742], [3.935, 6.285, 9.805], [2.675, 5.5, 9.098], [3.782, 7.599, 13.758], [8.862, 3.936, 12.483], [9.193, 5.47, 17.967], [10.325, 2.949, 16.384], [1.931, 9.286, 21.974], [9.082, 0.176, 18.014], [7.168, 9.67, 18.098], [5.671, 8.37, 18.65], [8.929, 9.286, 21.972], [3.68, 9.327, 18.357], [1.897, 6.68, 19.588], [3.681, 8.96, 23.787], [3.568, 7.861, 19.905], [3.913, 3.671, 16.433], [0.188, 0.109, 20.126], [1.926, 1.313, 21.772], [0.116, 3.827, 18.087], [0.206, 5.384, 20.15], [5.754, 3.168, 18.679], [5.43, 4.034, 21.972], [0.208, 2.622, 19.755], [8.931, 4.038, 21.976], [5.21, 6.706, 19.659], [5.376, 0.361, 18.061], [3.68, 1.267, 23.727], [0.179, 6.519, 23.737], [3.682, 10.399, 22.256], [1.837, 5.277, 18.05], [7.18, 6.518, 23.732], [1.931, 4.038, 21.971], [0.214, 7.901, 19.647], [7.198, 0.422, 20.027], [3.675, 0.108, 20.079], [5.304, 1.492, 19.674], [0.183, 3.708, 23.786], [8.441, 8.12, 18.441], [5.43, 7.813, 23.362], [0.179, 10.401, 22.257], [7.184, 4.506, 18.108], [7.179, 3.708, 23.788], [3.606, 2.612, 19.886], [0.179, 8.961, 23.786], [8.928, 1.314, 21.776], [1.988, 2.742, 18.028], [3.618, 4.031, 18.372], [3.615, 5.346, 20.116], [0.76, 0.552, 14.709], [9.085, 1.377, 19.648], [9.126, 6.63, 19.631], [8.929, 7.814, 23.363], [8.931, 6.565, 21.778], [3.681, 6.518, 23.734], [5.429, 2.562, 23.362], [5.428, 1.313, 21.776], [0.18, 1.268, 23.729], [1.899, 1.448, 19.63], [7.178, 8.959, 23.787], [3.818, 9.56, 16.399], [5.428, 6.561, 21.779], [7.026, 5.108, 16.257], [8.93, 2.562, 23.362], [1.929, 7.815, 23.366], [8.505, 3.02, 18.593], [7.175, 5.697, 19.908], [0.18, 5.153, 22.263], [5.431, 9.284, 21.97], [3.681, 5.151, 22.261], [7.181, 1.267, 23.733], [0.23, 9.246, 18.082], [7.18, 5.15, 22.261], [1.929, 6.565, 21.782], [1.93, 2.563, 23.358], [7.181, 10.401, 22.259], [3.68, 3.709, 23.786], [1.712, 6.722, 15.906], [5.334, 9.916, 15.258], [10.456, 8.539, 16.27], [6.875, 9.874, 11.73], [3.96, 6.331, 14.807], [8.357, 7.288, 15.771], [7.059, 9.388, 16.182], [2.608, 1.446, 15.965], [10.14, 7.057, 13.838], [0.534, 9.179, 13.954], [5.139, 4.889, 15.544], [4.794, 1.276, 14.621], [5.634, 4.886, 11.689], [1.872, 0.062, 18.107], [2.06, 8.006, 17.963], [9.651, 1.599, 14.904], [8.029, 7.861, 12.677], [5.12, 5.586, 18.011]]}, "structure_after_r2SCAN": {"cell_angstrom": [10.5, 10.5, 29.0], "elements": "Si O O O O Si Si O O O Si O Si O O Si Si O Si Si O O O O O O O Si O O Si O O O O O O O Si O Si Si O O Si O Si O O O O Si O O O O Si O O O Si O O Si O O Si O O Si Si Si O O O O Hf O O Hf Hf O O O O O Hf O O O O O Hf O O O Hf O O O O O O Hf O O Hf Hf Hf O O O O O Hf O O Hf Hf Hf O O Hf O O Hf O O O O Hf Hf O O Hf O Hf O Hf Hf O Hf Hf O Sr Sc O O O Sr O Sr O Sc Sc O Sr O O Sc O O", "tags": "111110100100100011010101010011010011110010011010100100100001111001011011112111211211121112121122212211112122121221111112222221212122112222122222111111111111111111", "positions_angstrom": [[9.134, 6.576, 12.54], [9.535, 6.336, 10.983], [2.908, 8.515, 10.553], [8.608, 1.062, 10.897], [8.877, 2.762, 13.574], [1.683, 9.349, 5.935], [9.109, 7.023, 9.575], [3.358, 4.165, 8.531], [4.925, 0.256, 5.693], [8.159, 8.228, 10.078], [9.61, 0.079, 6.12], [5.833, 0.377, 8.16], [3.106, 1.771, 11.316], [0.012, 7.313, 8.812], [5.95, 8.423, 5.364], [5.747, 9.278, 8.43], [8.732, 2.394, 9.985], [1.839, 2.754, 11.448], [7.364, 8.308, 6.208], [5.386, 2.194, 13.389], [2.105, 6.207, 7.779], [8.175, 5.266, 12.931], [8.967, 1.576, 5.942], [8.715, 0.064, 13.494], [4.511, 8.769, 7.484], [5.263, 8.824, 9.878], [7.072, 8.589, 7.791], [4.584, 9.181, 5.89], [10.235, 3.003, 9.872], [2.762, 0.292, 11.809], [1.116, 0.447, 8.24], [4.263, 2.446, 12.21], [8.209, 4.13, 6.632], [3.106, 8.949, 5.212], [5.96, 7.141, 11.256], [4.944, 8.466, 13.68], [8.019, 3.537, 11.006], [2.25, 8.118, 13.993], [8.014, 2.541, 6.864], [8.266, 6.064, 8.532], [7.142, 8.269, 11.362], [0.682, 6.831, 7.407], [0.907, 7.991, 6.329], [0.649, 9.164, 11.928], [4.298, 7.614, 10.696], [1.533, 2.036, 8.226], [7.806, 0.507, 12.241], [8.243, 2.182, 8.436], [1.517, 5.027, 10.142], [2.145, 10.183, 7.247], [6.48, 2.259, 6.456], [1.86, 9.638, 11.02], [10.131, 0.107, 7.677], [10.202, 5.732, 6.751], [6.679, 1.617, 12.634], [7.892, 6.78, 6.038], [8.597, 5.654, 6.982], [3.987, 2.076, 7.266], [8.492, 9.428, 5.8], [5.63, 3.74, 13.799], [0.76, 3.783, 10.86], [3.761, 6.796, 12.131], [10.401, 4.24, 12.142], [5.31, 1.259, 6.897], [0.48, 10.253, 5.241], [3.644, 1.871, 9.8], [3.064, 2.584, 8.464], [1.244, 10.409, 9.729], [3.962, 6.288, 9.718], [2.675, 5.5, 9.098], [3.689, 7.46, 13.624], [8.841, 3.852, 12.455], [9.122, 5.295, 17.702], [10.245, 2.816, 16.204], [1.849, 9.072, 21.681], [9.005, -0.001, 17.704], [7.095, 9.471, 17.821], [5.596, 8.168, 18.378], [8.848, 9.072, 21.679], [3.6, 9.108, 18.053], [1.824, 6.478, 19.289], [3.6, 8.746, 23.493], [3.489, 7.642, 19.606], [3.82, 3.484, 16.181], [0.105, -0.122, 19.83], [1.845, 1.1, 21.479], [0.063, 3.662, 17.901], [0.125, 5.16, 19.863], [5.675, 2.974, 18.421], [5.348, 3.821, 21.679], [0.139, 2.388, 19.511], [8.849, 3.824, 21.682], [5.133, 6.5, 19.363], [5.33, 0.18, 17.755], [3.598, 1.053, 23.433], [0.097, 6.306, 23.444], [3.6, 10.185, 21.963], [1.757, 5.072, 17.777], [7.099, 6.304, 23.439], [1.85, 3.824, 21.678], [0.149, 7.681, 19.364], [7.125, 0.206, 19.748], [3.615, -0.114, 19.784], [5.236, 1.276, 19.382], [0.101, 3.494, 23.492], [8.357, 7.941, 18.222], [5.348, 7.6, 23.069], [0.098, 10.187, 21.964], [7.128, 4.29, 17.865], [7.097, 3.494, 23.494], [3.54, 2.386, 19.619], [0.098, 8.748, 23.492], [8.846, 1.1, 21.482], [1.915, 2.543, 17.786], [3.543, 3.813, 18.116], [3.545, 5.134, 19.831], [0.701, 0.388, 14.63], [9.009, 1.164, 19.359], [9.045, 6.437, 19.355], [8.848, 7.6, 23.07], [8.85, 6.352, 21.485], [3.6, 6.304, 23.441], [5.348, 2.349, 23.069], [5.346, 1.099, 21.483], [0.098, 1.054, 23.436], [1.832, 1.229, 19.346], [7.097, 8.746, 23.494], [3.772, 9.398, 16.125], [5.346, 6.347, 21.486], [6.977, 4.909, 16.044], [8.848, 2.349, 23.068], [1.848, 7.601, 23.073], [8.435, 2.831, 18.376], [7.09, 5.492, 19.638], [0.099, 4.939, 21.97], [5.349, 9.071, 21.677], [3.599, 4.938, 21.968], [7.099, 1.053, 23.44], [0.164, 9.052, 17.819], [7.099, 4.936, 21.967], [1.847, 6.352, 21.488], [1.849, 2.349, 23.065], [7.1, 10.187, 21.966], [3.598, 3.495, 23.493], [1.516, 6.437, 15.586], [5.316, 9.777, 15.021], [10.34, 8.359, 16.029], [6.85, 9.799, 11.721], [3.858, 6.216, 14.693], [8.26, 7.043, 15.532], [6.997, 9.139, 15.929], [2.61, 1.271, 15.71], [10.151, 6.879, 13.738], [0.439, 9.048, 13.856], [5.047, 4.79, 15.417], [4.854, 1.188, 14.513], [5.57, 4.805, 11.562], [1.808, -0.146, 17.825], [1.976, 7.796, 17.66], [9.596, 1.433, 14.817], [8.037, 7.766, 12.653], [5.026, 5.397, 17.705]]}, "run_times": ["melt and quench of 2 cells with the learned potential PET-MAD, 64 runs (162 atoms): 1,805 to 4,701 s each on 4 vCPUs (AMD EPYC, Intel Xeon).", "r²SCAN relaxation, 128 runs (162 atoms): 118 to 1,779 s each on 16 vCPUs (AMD EPYC, Intel Xeon).", "HSE06 single point, 4 runs (162 atoms): 430 to 992 s each on 16 vCPUs (AMD EPYC, Intel Xeon)."]}